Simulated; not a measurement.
{"formula": "Ba(BF4)(PF6)", "space_group": "P-62m", "property": "pair of antisites", "of": {"defect": "B and Ba on each other's sites", "charge": 0}, "method": {"name": "r²SCAN supercell, relaxed in a fixed cell", "program": "dft", "known_error": "It wasn't checked against measurement; in our tests larger cells changed it by up to 0.52 eV, and may change it by more where the two atoms aren't neighbours or leave their sites."}, "notes": ["Only the neutral defect was calculated, though in a crystal with a gap a charged one may cost less.", "An element's sites are numbered in the order in which the structure lists them.", "The remaining notes are on the crystal's structure and ground state.", "The gap of a halide in r²SCAN is typically 25 to 35% too narrow, by our tests."], "values": {"energy_to_exchange_two_nearby_atoms_eV": null}, "structure": {"cell": {"a": 10.407, "c": 6.171}, "sites": [["Ba", "1a", 0, 0, 0], ["Ba", "2d", "1/3", "2/3", 0.5], ["B", "3g", 0.2486, 0, 0.5], ["P", "3f", 0.5623, 0, 0], ["F", "3f", 0.4098, 0, 0], ["F", "3f", 0.7174, 0, 0], ["F", "6i", 0.1717, 0, 0.3148], ["F", "6k", 0.1264, 0.39, 0.5], ["F", "12l", 0.1276, 0.6276, 0.1861]], "relaxed_in": "r²SCAN", "starting_structure": "a calculated one from the Materials Project"}, "ground_state": {"method": "r²SCAN", "program": "dft", "energy_above_hull_meV_per_atom": 0, "magnetic_order": "none"}, "notes_on_the_results": {"notes": ["Its energy isn't settled. Of the 15 atoms over 5.0 Å away, it moves 4 by more than the 0.5 Å that is allowed. The largest such move is F's 0.62 Å, so the supercell may be too small for it, or the crystal unstable. In a supercell of 78 atoms that repeats every 10.4 Å, the calculation gave 5.17 eV for the exchange of B–Ba1 (4.03 Å). The swap is set against the supercell relaxed without it, which lies 0.07 eV under the undistorted crystal. A lone swap's energy in this crystal may be very different, so nothing here counts as a value. A learned potential (PET-OMat) finds the crystal itself ready to distort, as DFT does, so DFT started from the undistorted crystal. Other minima weren't looked for, and one may be lower."]}, "run_times": {"this_property": ["The learned potential PET-OMat, relaxations of a supercell with an antisite pair (78 atoms, 2 defect positions): 85 s on 16 vCPUs (AMD EPYC).", "r²SCAN relaxation in a fixed cell, 3 runs (78 atoms, 2×2×2 k-mesh): from 77 s (12 steps) to 3.2 min (27 steps) on 16 vCPUs (Intel Xeon), summing to 6.2 min.", "r²SCAN single point, 7 runs (78 atoms): from 26 s (2×2×2 k-mesh, spin-polarised) to 78 s (3×3×3 k-mesh) on 16 vCPUs (Intel Xeon), summing to 5.9 min.", "r²SCAN single point, 2 runs (39 atoms): 25 s (16 k-points) and 60 s (54 k-points) on 4 vCPUs (Intel Xeon).", "Together these used 3.7 vCPU-hours.", "Its runs, timed or not, include those on the perfect crystal."]}}